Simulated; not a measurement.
{"formula": "ScZr2Ga", "space_group": "P4/mmm", "property": "optical response and colour of a metal", "method": {"name": "r²SCAN", "program": "dft", "known_error": "In our tests on 21 metals, its reflectance near 633 nm missed the measured one by 4 percentage points in the median, but by 19 to 28 in copper, TiN and AuAl₂, and in an earlier test by 38 in VN."}, "notes": ["The spectrum is that of independent particles, without local fields or spin–orbit coupling. The free electrons' damping isn't calculated, but taken as 0.1 eV. The transitions between bands are smeared by 0.1 eV, and their lifetimes, which would smooth peaks and dips, are left out.", "A reflectance is a flat surface's at normal incidence, and the colour is that of its mirror reflection in daylight. They and ε are means over polarisations. The film is free-standing and has that mean ε, and the sunlight is AM1.5G. The sphere is far smaller than the wavelength, and a value for a range is a mean over photon energy.", "These are the figures of the magnetic order that is given, and can change much with that order. The plasma energy and colour can be far off if the moments are false.", "The lowest plasmon is taken as the first energy at which ε₁ rises through zero with an ε₂ under 2, or under 5 if that zero is sharp. The strongest peak of energy loss can lie far higher. Over 8 eV ε₁ often grazes zero, so the plasmon can be many eV wide, and another zero could have counted. Its energy hasn't been tested against measurement."], "caution": "The crystal's structure or ground state is in some doubt; see the notes after the results.", "values": {"unscreened_plasma_energy_of_free_electrons_eV": 3.29, "least_unscreened_plasma_energy_over_polarisations_eV": 3.23, "polarisation_of_plasmon_and_onset": "none, as they are those of the mean ε", "lowest_plasmon_eV": 14.63, "interband_onset_eV": null, "reflectance_percent": {"450 nm": 53, "550 nm": 60, "633 nm": 67, "650 nm": 66}, "permittivity_at_633_nm": {"ε1": -11, "ε2": 26}, "interband_ε2": {"0.5 eV": 70, "0.75 eV": 56, "1 eV": 43, "1.25 eV": 33, "1.5 eV": 34, "2 eV": 24, "3 eV": 12, "5 eV": 5.9}, "plasmonic_quality_−ε1/ε2_at_633_nm": 0.43, "colour_CIELAB": {"L*": 82, "a*": 4, "b*": 8, "C*": 9}, "sunlight_absorbed_by_an_opaque_piece_percent": 38, "daylight_through_a_10_nm_film_percent": 25, "width_of_hyperbolic_range_eV": 0.0, "absorption_of_a_small_sphere_in_water_um2_per_um3": {"400 to 700 nm": 17, "700 to 1350 nm": 4.0}, "mean_interband_ε2_from_800_to_2500_nm": 45}, "structure": {"cell": {"a": 4.332, "c": 4.361}, "sites": [["Sc", "1a", 0, 0, 0], ["Zr", "2e", 0, 0.5, 0.5], ["Ga", "1c", 0.5, 0.5, 0]], "relaxed_in": "r²SCAN", "starting_structure": "a calculated one from the Alexandria database"}, "ground_state": {"method": "r²SCAN", "program": "dft", "energy_above_hull_meV_per_atom": 83, "magnetic_order": "antiferromagnetic", "kind_of_order_is_decided_in_this_method": false}, "notes_on_the_results": {"notes": ["The free electrons' plasma energy is 3.29 eV (3.3 across c and 3.2 along c). The mean ε₁ first rises through zero at 1.31 eV, but with an ε₂ of 33 that is too damped to count as a plasmon. The lowest zero that is sharp, or has little loss, is the plasmon at 14.63 eV. By axis, the lowest plasmons are: none under 8 eV (a zero at 5.24 eV is too damped) across c and 5.11 eV (a zero at 0.82 eV is too damped) along c.", "Up to 8 eV, the mean ε₂ of the transitions between bands has a local peak of 9.4 at 6.4 eV. It is already over 1 at 0.3 eV, the lowest energy that is looked at, so no onset is given. A clear window, in which it stays under 1 just above the plasmon, is looked for only where the plasmon lies under 5 eV.", "At 633 nm, depending on the polarisation, it reflects 69% across c and 64% along c, a contrast of 5 points.", "The absorption of a small sphere of it in water has no strong, clear peak between 0.5 and 5 eV, but rises to 82 μm² per μm³ by 5 eV. The sphere's plasmon needs ε₁ near −3.5 and a small ε₂.", "From 0.82 eV to 1.81 eV, ε₁ is negative for one polarisation and positive for another, and that is the widest of several such stretches. But to count as hyperbolic it has to be larger in size than ε₂ in both, and no such range is 0.05 eV wide. Within that stretch it comes nearest at 1.63 eV, where ε is −9.0 + 32i across c and 9.5 + 34i along c.", "The remaining notes are on the crystal's structure and ground state.", "The magnetic order is undecided, since the lowest states are too close to rank with confidence. DFT often gives a metal weak moments that the real one lacks, so this one's may not be real."]}, "run_times": {"this_property": ["r²SCAN single point with independent-particle optics (8 atoms, 1,280 k-points, 320-point k-mesh for the optics, 127 bands, k·p interpolation between the k-points, spin-polarised): 53 s on 16 vCPUs (AMD EPYC)."]}}